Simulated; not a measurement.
{"formula": "C6H4Cl3CsN2O3", "space_group": "P2_1/m", "property": "effective masses", "method": {"name": "r²SCAN+rVV10 without spin–orbit coupling or phonons, as the bare bands' conductivity masses, averaged over each edge's carriers at 300 K", "program": "The DFT code and BoltzTraP2 26.3.1"}, "notes": ["A carrier's mass is the harmonic mean over directions.", "The distance to the next band is the least at one k-point, among the states within 0.1 eV of the edge.", "A density-of-states mass gives the effective density of states at 300 K, and can lie under the conductivity mass where a band isn't parabolic.", "Values are capped at 50 mₑ. A heavier mass is only rough, and the interpolation's noise can make it far too light.", "Coordinates of k are in the reciprocal axes of the conventional cell.", "The remaining notes are on the crystal's structure and ground state.", "The gap in r²SCAN+rVV10 is typically 20 to 30% too narrow, by our tests."], "caution": "Some of these results are doubtful; see the notes after them.", "structure": {"cell": {"a": 7.035, "b": 6.582, "c": 11.632, "beta": 102.79}, "sites": [["Cs", "2e", 0.2187, 0.25, 0.1242], ["C", "2e", 0.1309, 0.25, 0.8295], ["C", "2e", 0.2061, 0.25, 0.5296], ["C", "2e", 0.2324, 0.25, 0.7279], ["C", "2e", 0.4066, 0.25, 0.5409], ["C", "2e", 0.4327, 0.25, 0.7486], ["C", "2e", 0.5293, 0.25, 0.6549], ["O", "2e", 0.6716, 0.25, 0.1727], ["O", "4f", 0.0914, 0.0799, 0.8674], ["N", "2e", 0.1189, 0.25, 0.6193], ["N", "2e", 0.7237, 0.25, 0.6745], ["H", "2e", 0.801, 0.25, 0.6107], ["H", "2e", 0.8007, 0.25, 0.7585], ["H", "4f", 0.2481, 0.6326, 0.8364], ["Cl", "2e", 0.0499, 0.25, 0.3919], ["Cl", "2e", 0.5156, 0.25, 0.422], ["Cl", "2e", 0.5674, 0.25, 0.8937]], "relaxed_in": "r²SCAN+rVV10", "starting_structure": "a measured one from the Crystallography Open Database"}, "values": {"electron_mass_mₑ": 5.4, "electron_masses_by_direction_mₑ": {"at 16° from [101]": 3.0, "at 12° from [10−1]": 8.4, "along b": 9.3}, "electron_density_of_states_mass_mₑ": 4.6, "effective_density_of_conduction_states_at_300_K_per_cm3": 2.5e+20, "conduction_bottom_at": "zone-boundary point k = (0.5, 0, −0.5)", "distance_to_the_next_conduction_band_eV": 0.04, "hole_mass_mₑ": 2.8, "hole_masses_by_direction_mₑ": {"along b": 1.5, "along a": 2.5, "normal to the ab plane": "over 50"}, "hole_density_of_states_mass_mₑ": 3.3, "effective_density_of_valence_states_at_300_K_per_cm3": 1.5e+20, "valence_top_at": "zone-boundary point k = (0.5, 0, 0)", "distance_to_the_next_valence_band_eV": 0.39}, "ground_state": {"method": "r²SCAN+rVV10", "program": "dft", "energy_above_hull_meV_per_atom": 229, "magnetic_order": "none"}, "notes_on_the_results": {"notes": ["The valence band comes within 0.02 eV of its top at the zone-boundary point k = (0.5, 0, −0.5) too.", "Holes, whose edge lies at the zone-boundary point k = (0.5, 0, 0): 1.53 mₑ along b, 2.48 along a and 330 normal to the ab plane, with a harmonic mean of 2.83. Their band comes within 0.02 eV of that edge at the zone-boundary point k = (0.5, 0, −0.5), where the gap counts as direct. Their density-of-states mass, with all bands and valleys, is 3.34 mₑ. At the edge's own wavevector, the next band lies 0.49 eV lower. Among the states within 0.1 eV of the edge, that vertical distance falls to about 0.39 eV."], "on_the_method": {"known_error": "We have no test on bands as narrow as its electrons', whose masses depend strongly on the functional, and whose real carriers often hop as small polarons, while in our tests the holes' masses of nine semiconductors were 13% off HSE06's."}}, "run_times": {"this_property": ["r²SCAN+rVV10 single point with band energies, 5 runs (38 atoms, 24 k-points): from 14 s (bands at 39 k-points) to 49 s (bands at 320 k-points) on 16 vCPUs (AMD EPYC), summing to 2.8 min.", "BoltzTraP2, band interpolation and Boltzmann transport (38 atoms, 6 bands, 400 irreducible k-points): 3 s on 4 vCPUs (AMD EPYC).", "Together these used 46 vCPU-minutes."]}}